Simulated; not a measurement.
{"property": "segregation of a dopant, solute or vacancy to a planar fault", "host": "Cu", "host_structure": "fcc", "fault": "extrinsic stacking fault on (1 1 1)", "guest": "La on a site of Cu", "series": ["Guests on sites of Cu at the extrinsic stacking fault on (1 1 1) in fcc Cu"], "definition": "A segregation energy is that of the cell with the guest at a site, less that with it at the reference, 12.4 Å from the fault's middle. A negative one means that the fault binds the guest.", "method": "r²SCAN, with plane waves and PAW, in a fixed periodic cell of 156 sites, in which the faults lie 27 Å apart and the guest 8.8 Å from its images. The learned potential PET-MAD, which knows no charge, relaxed 15 starts, with the guest or its neighbours pushed off each site. r²SCAN relaxed every atom, from each ideal site, keeping each start's symmetry. The plane waves faded out smoothly about a cutoff of 450 eV, with Gaussian smearing of 0.2 eV, and energies are taken to zero width. It was relaxed on 4×4×1 k-points, and its energy is on 7×7×2. The DFT code's search for lower electronic states ran on each final structure, on the coarser mesh, and included magnetic ones. PBEsol and RPBE repeated the main sites as single points on r²SCAN's structures, at 360 and 360 eV. The structures were scaled by 0.997 for PBEsol and 1.027 for RPBE, which brings the pure host to that functional's own volume. There is no spin–orbit coupling, and no vibration or temperature. Neighbours are listed out to 3.08 Å, or to 1.22 times the nearest one's distance if that is more.", "known_errors": "No segregation energy has been checked directly. The changes that they imply in an intrinsic fault's energy missed their check against four measured alloys of Cu and Ag, with 5 to 10% of solute: all fell, as measured, but the median error was 75% (8 mJ/m²), and the three of Cu fell too far. Wider or longer cells, or denser k-meshes, moved the energies of ten substitutional solutes in nonmagnetic elemental metals by 0.005 eV (5%) on average, and at most by 0.02. Larger cells weren't tried in compounds. A search with three times the starts and no symmetry changed one of 13 cases drawn at random, none of them an interstitial, by over 0.01 eV. That was Ni in TiN, by 0.06, which can leave its site in several directions. A metal's expansion is an estimate, corrected by the finer mesh's stress and a guessed stiffness, and can differ by 0.05 Å from its relaxed structure's.", "segregation_energy_on_the_site_nearest_the_fault's_middle_eV": {"r2SCAN": -0.138, "PBEsol": -0.14, "RPBE": -0.11}, "agreement": "The methods agree on the sign. They span 0.03, or 23% of their mean size.", "sites": [{"height_ang": 0.0, "segregation_energy_eV": {"r2SCAN": -0.138, "PBEsol": -0.14, "RPBE": -0.11}, "r2SCAN": {"without_the_guest": {"stacking": "cubic", "neighbours_ang": "12 Cu at 2.529", "bader_charge_e": 0.0}, "neighbours_ang": "6 Cu at 2.684, 6 Cu at 2.745", "move_off_the_site_ang": 0.0, "bader_charge_e": 1.09, "segregation_on_the_coarser_mesh_eV": -0.119}}, {"height_ang": -2.07, "segregation_energy_eV": {"r2SCAN": -0.052, "PBEsol": -0.056, "RPBE": -0.052}, "r2SCAN": {"without_the_guest": {"stacking": "hexagonal", "neighbours_ang": "12 Cu at 2.530", "bader_charge_e": 0.0}, "neighbours_ang": "6 Cu at 2.687, 6 Cu at 2.754", "move_off_the_site_ang": 0.01, "bader_charge_e": 1.11, "segregation_on_the_coarser_mesh_eV": -0.026}}, {"height_ang": -4.14, "segregation_energy_eV": {"r2SCAN": -0.079}, "r2SCAN": {"without_the_guest": {"stacking": "cubic", "neighbours_ang": "9 Cu at 2.528, 3 Cu at 2.532", "bader_charge_e": 0.0}, "neighbours_ang": "6 Cu at 2.685, 3 Cu at 2.736, 3 Cu at 2.757", "move_off_the_site_ang": 0.02, "bader_charge_e": 1.09, "segregation_on_the_coarser_mesh_eV": -0.062}}, {"height_ang": -10.33, "segregation_energy_eV": {"r2SCAN": -0.004}, "r2SCAN": {"without_the_guest": {"stacking": "cubic", "neighbours_ang": "12 Cu at 2.528", "bader_charge_e": 0.0}, "neighbours_ang": "6 Cu at 2.686, 6 Cu at 2.747", "move_off_the_site_ang": 0.0, "bader_charge_e": 1.1, "segregation_on_the_coarser_mesh_eV": -0.001}}, {"height_ang": -12.39, "role": "the reference", "stands_at_eV": 0.0, "r2SCAN": {"without_the_guest": {"stacking": "cubic", "neighbours_ang": "12 Cu at 2.528", "bader_charge_e": 0.0}, "neighbours_ang": "6 Cu at 2.685, 6 Cu at 2.748", "move_off_the_site_ang": 0.0, "bader_charge_e": 1.1}}], "change_in_the_fault's_energy_for_each_percent_of_those_sites_mJ_per_m2": {"about": "It's an estimate for dilute guests spread at random, with no segregation. One part sums the energies on the 5 atomic planes of Cu nearest the fault, and is uncertain by about 0.7, from the reference alone. The other is from the fault's own stress, as each per cent changes the lattice by +0.654%, taken as alike along all axes.", "r2SCAN": -9.5, "its_parts": {"from_the_sites": -11.6, "from_the_lattice": 2.1}}, "relaxation_volume_at_the_reference_from_the_cell's_pressure_r2SCAN_ang3": 22.4, "clean_fault_r2SCAN": {"energy_mJ_per_m2": 52.7, "expansion_along_the_normal_ang": 0.01, "volume_for_each_site_ang3": 11.43}, "perfect_crystal_r2SCAN": {"space_group": "Fm-3m (225)", "unstrained_cell_to_which_the_indices_refer": {"a_ang": 3.576, "b_ang": 3.576, "c_ang": 3.576, "alpha": 90.0, "beta": 90.0, "gamma": 90.0}, "bulk_modulus_at_fixed_shape_and_sites_GPa": 162}, "structures_r2SCAN": {"about": "The atoms are those nearest the guest, in Å from it, with z along the fault's normal.", "cell_ang": [[7.585, -4.379, 0.0], [0.0, 8.759, 0.0], [0.0, 0.0, 26.848]], "at_a_height_of_0.0_ang": ["La 0.000 0.000 0.000", "Cu 1.342 2.324 0.000", "Cu 2.684 0.000 0.000", "Cu -1.342 -2.324 0.000", "Cu 1.342 -2.324 0.000", "Cu -2.684 0.000 0.000", "Cu -1.342 2.324 0.000", "Cu -1.361 -0.786 -2.250", "Cu 0.000 1.571 -2.250", "Cu -1.361 0.786 2.250", "Cu 1.361 -0.786 -2.250", "Cu 0.000 -1.571 2.250", "Cu 1.361 0.786 2.250", "Cu -2.503 -1.445 2.096", "Cu 2.503 1.445 -2.096", "Cu 2.503 -1.445 2.096", "Cu 0.000 -2.891 -2.096", "Cu 0.000 2.891 2.096", "Cu -2.503 1.445 -2.096", "Cu 0.000 0.000 -4.196", "Cu 0.000 0.000 4.196", "Cu 3.793 2.190 0.000", "Cu 0.000 4.379 0.000", "Cu 3.793 -2.190 0.000", "Cu -1.267 3.679 -2.103", "Cu -2.553 2.937 2.103", "Cu 2.553 -2.937 -2.103", "Cu 1.267 -3.679 2.103"], "at_the_reference": ["La 0.000 0.000 0.000", "Cu 1.343 2.326 -0.001", "Cu 2.685 0.000 -0.001", "Cu -1.343 -2.326 -0.001", "Cu 1.343 -2.326 -0.001", "Cu -2.685 0.000 -0.001", "Cu -1.343 2.326 -0.001", "Cu -1.351 -0.780 2.262", "Cu 1.351 -0.780 2.262", "Cu 0.000 1.560 2.262", "Cu 1.351 0.780 -2.262", "Cu 0.000 -1.559 -2.262", "Cu -1.351 0.780 -2.262", "Cu 2.502 1.444 2.084", "Cu 0.000 -2.889 2.084", "Cu -2.502 1.444 2.084", "Cu -2.502 -1.445 -2.085", "Cu 2.502 -1.444 -2.085", "Cu 0.000 2.889 -2.085", "Cu 3.793 2.190 -0.001", "Cu 0.000 -4.379 -0.001", "Cu -3.793 2.190 -0.001", "Cu 2.556 -2.933 2.103", "Cu 1.261 -3.680 -2.104", "Cu -1.261 3.680 2.103", "Cu -2.556 2.933 -2.104", "Cu 1.268 0.732 4.217", "Cu 0.000 -1.464 4.217", "Cu -1.268 0.732 4.217", "Cu -1.268 -0.732 -4.218"]}, "run_times": ["r²SCAN relaxation of the perfect crystal, in the DFT code (1 atoms): 12 s on 8 vCPUs (AMD EPYC).", "r²SCAN relaxation of a fault, with single points of it and of the perfect crystal, in the DFT code (13 atoms): 270 s on 16 vCPUs (AMD EPYC).", "a search of a guest's sites and forms on the learned potential PET-MAD (156 atoms): 57 s on 16 vCPUs (Intel Xeon).", "r²SCAN runs of the wide cell without a guest, in the DFT code, 2 runs (156 atoms): 108 to 492 s each on 16 vCPUs (Intel Xeon).", "r²SCAN relaxation and single point of a guest at one site, in the DFT code, 5 runs (156 atoms): 1,627 to 3,472 s each on 16 vCPUs (AMD EPYC, AMD EPYC 9755, Intel Xeon 6975P-C).", "PBEsol search for the perfect crystal's volume, in the DFT code (1 atoms): 4 s on 8 vCPUs (AMD EPYC).", "PBEsol single points on r²SCAN's structures, in the DFT code, 3 runs (156 atoms): 562 to 2,052 s each on 16 vCPUs (AMD EPYC, Intel Xeon, Intel Xeon Platinum 8488C).", "RPBE search for the perfect crystal's volume, in the DFT code (1 atoms): 6 s on 8 vCPUs (AMD EPYC).", "RPBE single points on r²SCAN's structures, in the DFT code, 3 runs (156 atoms): 574 to 1,117 s each on 16 vCPUs (AMD EPYC 9755, Intel Xeon 6975P-C)."]}